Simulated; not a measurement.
{"formula": "Ba2RhPt3Sn4", "space_group": "P-4m2", "property": "Mössbauer parameters", "of": {"nucleus": "119Sn"}, "method": {"name": "r²SCAN", "program": "dft", "known_error": "In our tests its isomer shifts missed 27 measured ones by 0.12 mm/s on average, and its splittings were typically a quarter off, and too large for tin(II)."}, "notes": ["The parameters are for atoms at rest. Velocities are for the γ ray of 23.87 keV. The splitting has the sign of eQVzz, for the excited level's tabulated quadrupole moment Q of −132 mb (Stone, IAEA, INDC(NDS)-0833, 2021). A site's number counts its element's sites in the structure's order.", "The isomer shift is against CaSnO₃ or SnO₂, from the density at the nucleus by a straight line that is fitted to the measured shifts of 27 sites. How well it ranks similar crystals hasn't been tested.", "Spin–orbit coupling is left out, which can move the gradients at and beside Pt and Sn. In our tests it moved some heavy elements' by next to nothing, and Bi's in Bi₂Se₃ by over half."], "structure": {"cell": {"a": 4.731, "c": 10.731}, "sites": [["Ba", "2g", 0, 0.5, 0.2455], ["Rh", "1a", 0, 0, 0], ["Pt", "1b", 0.5, 0.5, 0], ["Pt", "2g", 0, 0.5, 0.6269], ["Sn", "1c", 0.5, 0.5, 0.5], ["Sn", "1d", 0, 0, 0.5], ["Sn", "2g", 0, 0.5, 0.8821]], "relaxed_in": "r²SCAN", "starting_structure": "a calculated one from the Alexandria database"}, "values": {"sites": {"Sn1": {"isomer_shift_mm_per_s": 1.83, "quadrupole_splitting_mm_per_s": 0.88, "Vzz_1e21_V_per_m2": -10.7, "asymmetry": 0, "Vzz_axis": "along c"}, "Sn2": {"isomer_shift_mm_per_s": 1.84, "quadrupole_splitting_mm_per_s": 0.94, "Vzz_1e21_V_per_m2": -11.3, "asymmetry": 0, "Vzz_axis": "along c"}, "Sn3": {"isomer_shift_mm_per_s": 1.77, "quadrupole_splitting_mm_per_s": 0.29, "Vzz_1e21_V_per_m2": -3.35, "asymmetry": 0.58, "Vzz_axis": "along c (towards a neighbouring Pt)"}}, "mean_isomer_shift_mm_per_s": 1.8}, "ground_state": {"method": "r²SCAN", "program": "dft", "energy_above_hull_meV_per_atom": 11, "magnetic_order": "none"}, "notes_on_the_results": {"notes": ["By Löwdin's projections, Sn1's valence shell holds 1.40 s and 2.65 p electrons, of which the p orbital along the axis of Vzz holds 0.98 electrons, and the two across it 0.83 each on average; Sn2's valence shell holds 1.40 s and 2.64 p electrons, of which the p orbital along the axis of Vzz holds 0.98 electrons, and the two across it 0.83 each on average; Sn3's valence shell holds 1.38 s and 2.69 p electrons, of which the p orbital along the axis of Vzz holds 0.94 electrons, and the two across it 0.87 each on average. These counts move charge from anions to cations, so they compare only between sites with like neighbours, and to about 0.03 electron. In our tests an imbalance of under 0.2 electron followed the gradient poorly. In a few test crystals an s electron was worth about +3.6 mm/s of shift, and a p electron −0.4."]}, "run_times": {"this_property": ["r²SCAN single point with electric field gradients (10 atoms, 1,620 k-points): 25 s on 16 vCPUs (AMD EPYC).", "r²SCAN single point with electric field gradients (10 atoms, 768 k-points): 39 s on 4 vCPUs (AMD EPYC).", "r²SCAN single point (10 atoms, 384 k-points): 26 s on 4 vCPUs (AMD EPYC).", "Together these used 11 vCPU-minutes."]}}